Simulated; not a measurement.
{"formula": "MgHfTa", "space_group": "Cmme", "property": "plasma frequency and Fermi velocity", "method": {"name": "r²SCAN", "program": "The DFT code and BoltzTraP2 26.3.1", "known_error": "In our tests on 28 metals, its plasma frequencies missed the measured ones by 13% in the median and were mostly too high, most of all in the magnets Fe and FeSn, at 1.7 and 2.6 times the measured."}, "notes": ["BoltzTraP2 interpolated the bands from 2166 irreducible k-points. The sums over the Fermi surface are at 300 K, without spin–orbit coupling. The plasma frequency is Drude's, unscreened. All electrons are taken to have one mean free path λ, which isn't calculated. Correlations that make electrons heavier are left out."], "values": {"plasma_frequency_eV": 4.37, "rms_fermi_velocity_1e5_m_per_s": 4.1, "resistivity_times_mean_free_path_1e-16_ohm_m2": 11.6, "lowest_plasma_frequency_eV": 2.48, "highest_plasma_frequency_eV": 5.45, "resistivity_times_mean_free_path_along_best_axis_1e-16_ohm_m2": 7.36, "resistivity_times_mean_free_path_along_worst_axis_1e-16_ohm_m2": 36.0}, "structure": {"cell": {"a": 3.49, "b": 4.836, "c": 14.598}, "sites": [["Mg", "4g", 0, 0.25, 0.0877], ["Hf", "4g", 0, 0.25, 0.7324], ["Ta", "4g", 0, 0.25, 0.4253]], "relaxed_in": "r²SCAN", "starting_structure": "a calculated one from the Alexandria database"}, "ground_state": {"method": "r²SCAN", "program": "dft", "energy_above_hull_meV_per_atom": 93, "magnetic_order": "none"}, "notes_on_the_results": {"notes": ["The plasma frequency is 5.45 eV along a, 4.64 along b and 2.48 along c, with a root mean square of 4.37. On their own k-mesh, these sums have 0.89 states per eV and atom at the Fermi level.", "The resistivity times λ is 7.36 × 10⁻¹⁶ Ω m² along a, 10.5 along b and 36.0 along c, with a harmonic mean of 11.6."]}, "run_times": {"this_property": ["r²SCAN single point with band energies (6 atoms, 392 k-points, bands at 146 k-points): 24 s on 4 vCPUs (Intel Xeon).", "r²SCAN single point with band energies, 6 runs (6 atoms, 392 k-points): from 13 s (bands at 338 k-points) to 26 s (bands at 2,166 k-points) on 16 vCPUs (Intel Xeon), summing to 2.0 min.", "BoltzTraP2, band interpolation and Boltzmann transport, 4 runs (6 atoms, 7 bands): from 5 s (146 irreducible k-points) to 25 s (2,166 irreducible k-points) on 4 vCPUs (Intel Xeon), summing to 42 s.", "Together these used 37 vCPU-minutes."]}}